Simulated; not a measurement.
{"material": "amorphous Zr₃₈Ta₃₇Ti₂₅ oxide", "family": "optical oxide films and glasses", "design": {"base": "Ta", "second": "Zr", "second_percent": 38, "third": "Ti", "third_percent": 25, "fourth": null, "fourth_percent": 0}, "nominal_atomic_percent": {"O": 68.6, "Ta": 11.62, "Ti": 7.85, "Zr": 11.93}, "method": "One cell of this glass, which learned potentials quenched from the melt and DFT then relaxed. One cell's values scatter about the glass's. Springs kept the hot anions from pairing. So fast a quench leaves more disorder than a real glass has, and the composition may really crystallise or unmix. VASP then calculated the cells in r²SCAN+rVV10 at one k-point, without spin. A cell counts as relaxed if no force is over 0.15 eV/Å. A learned potential proposes how the ions follow a strain or a field, and directions in which it slides are pinned. That can leave one cell's modulus a fifth too high. The moduli are Voigt's averages, an upper bound. Neighbours are counted within 1.32 times the cation's usual distance to its three nearest anions, and their means are over the cations. The mean bond length averages each kind of bond's median. The formation energy is from the elements' crystals and molecules, whose runs had their own cutoff and k-meshes, with no correction. The electrons' responses are plain r²SCAN's. The spectrum is of independent electrons on a finer mesh, with the empty bands raised by HSE06's shift. Tauc's line is fitted where α is 30,000 to 200,000 per cm, and no gap is given where it ends well below the cells' lowest transitions. The index is at 633 nm, from ε∞ in a finite field, with that spectrum's dispersion.", "check_against_measurements": {"summary": "Against measurements on dense films and bulk glasses of oxides and oxynitrides, this method's mean error, and its root-mean-square error in a change, were: density 1% low and 5% (45 cases); Young's modulus 18% low and 21% (29 cases); index 1% high and 3% (34 cases); dielectric constant κ 3% low and 37% (76 cases); Tauc gap 13% low and 23% (31 cases, and 1 with no value). Over amorphous materials of all sorts, they were 1% high and 2% for 50 bond lengths, and 1% high and 13% for 53 coordination numbers. No formation energy or thermal conductivity was compared.", "properties": {"density": {"bar": "met", "least_change_taken_as_resolved": "12%"}, "Young's modulus": {"bar": "missed, with an error in a change of 21% (23% among films), against a bar of 11% and 64% for predicting no change", "least_change_taken_as_resolved": "26%"}, "refractive index": {"bar": "missed, with an error in a change of 4.1% among films, against a bar of 3.5% and 19% for predicting no change", "least_change_taken_as_resolved": "7%"}, "dielectric constant κ": {"bar": "missed, with an error in a change of 37% (45% among films), against a bar of 15% and 90% for predicting no change", "least_change_taken_as_resolved": "57%"}, "Tauc gap": {"bar": "missed, with an error in a change of 23%, against a bar of 9% and 39% for predicting no change", "least_change_taken_as_resolved": "26%"}, "mean bond length": {"bar": "missed, with an error in a change of 2.7% among films, against a bar of 2% and 22% for predicting no change", "least_change_taken_as_resolved": "4%"}, "mean coordination number": {"bar": "missed, with an error in a change of 13% (15% among films), against a bar of 10% and 69% for predicting no change", "least_change_taken_as_resolved": "17%"}}}, "known_limit": "In the comparison with measurements, five of nine films with much La or Zr had a calculated κ of 1.6 to 1.8 times the measured one, though two of LaLuO₃ had a third too little. So a rise in κ that comes from adding either may not be real.", "atoms_in_the_cell": {"O": 70, "Ta": 12, "Ti": 8, "Zr": 12}, "density_g_per_cm3": 6.06, "youngs_modulus_gpa": 112.889, "mean_coordination": 5.938, "mean_bond_length_angstrom": 2.024, "formation_energy_ev_per_atom": -3.321, "static_dielectric_constant": 24.337, "refractive_index": 2.195, "tauc_gap_ev": 4.464, "bulk_modulus_gpa": 83.512, "shear_modulus_gpa": 44.281, "electronic_dielectric_constant": 4.616, "hse06_gap_between_levels_at_gamma_ev": 4.19, "failures": [], "structure_from_the_learned_potential": {"cubic_cell_side_angstrom": 10.942, "positions_angstrom": {"O": [[0.269, 2.752, 9.229], [5.678, 10.792, 3.425], [9.456, 4.527, 9.226], [0.495, 2.041, 0.842], [8.838, 3.889, 1.611], [1.206, 0.593, 8.24], [5.891, 3.411, 10.84], [8.503, 6.104, 6.363], [5.584, 2.829, 5.263], [6.369, 10.033, 8.734], [4.051, 5.099, 9.902], [4.933, 5.96, 6.142], [8.987, 8.289, 8.133], [9.521, 10.435, 6.015], [10.756, 10.806, 10.461], [6.465, 8.714, 1.613], [6.873, 5.465, 4.602], [4.649, 6.75, 0.969], [1.553, 10.139, 5.876], [10.51, 6.08, 7.69], [8.587, 8.73, 2.814], [3.982, 6.126, 3.429], [2.348, 1.455, 3.704], [5.214, 0.753, 10.506], [8.989, 2.744, 7.104], [9.443, 5.417, 4.005], [3.433, 4.152, 1.802], [7.217, 4.837, 8.27], [7.1, 5.984, 1.853], [4.51, 3.591, 7.689], [8.576, 0.037, 3.779], [10.457, 7.351, 9.927], [0.354, 9.262, 3.727], [0.581, 9.005, 8.412], [2.086, 7.191, 6.904], [8.016, 8.454, 5.44], [4.057, 0.41, 5.495], [5.959, 7.837, 4.189], [1.16, 3.734, 3.023], [2.753, 2.37, 10.551], [2.401, 10.753, 10.635], [4.384, 7.107, 8.511], [1.986, 7.118, 10.06], [0.419, 4.849, 0.233], [5.734, 8.925, 6.494], [6.516, 2.031, 8.538], [3.833, 9.583, 1.918], [7.144, 0.583, 6.301], [1.795, 6.655, 1.784], [2.936, 4.201, 4.775], [3.791, 1.005, 1.843], [7.503, 0.407, 1.093], [0.254, 4.199, 6.032], [4.426, 8.864, 10.264], [1.203, 6.305, 4.413], [8.517, 2.235, 10.112], [8.201, 2.863, 4.157], [7.824, 6.67, 10.29], [5.997, 3.929, 2.83], [10.775, 1.779, 4.83], [8.758, 10.72, 8.738], [4.013, 1.159, 8.127], [1.755, 4.858, 8.267], [8.66, 9.058, 0.013], [10.483, 7.792, 5.55], [2.199, 2.102, 6.383], [9.831, 6.858, 1.46], [6.876, 7.301, 7.756], [3.435, 9.612, 7.781], [3.322, 9.041, 4.136]], "Ta": [[2.588, 0.209, 7.035], [7.98, 4.422, 3.209], [8.499, 6.343, 8.491], [6.675, 7.026, 5.794], [8.107, 7.466, 1.083], [1.145, 1.144, 10.023], [3.755, 10.913, 3.565], [7.286, 10.275, 2.54], [9.908, 9.353, 9.536], [2.199, 5.395, 3.13], [1.365, 2.812, 4.929], [9.6, 9.267, 4.467]], "Ti": [[8.027, 3.256, 8.535], [4.035, 10.444, 0.254], [0.152, 4.183, 7.966], [3.804, 7.012, 10.288], [10.194, 5.944, 5.564], [5.002, 8.857, 8.167], [0.989, 7.298, 8.39], [0.448, 6.565, 0.464]], "Zr": [[4.525, 2.707, 9.557], [7.219, 0.582, 9.987], [7.716, 9.654, 7.134], [9.999, 3.352, 0.098], [1.625, 8.304, 5.121], [3.679, 5.371, 7.733], [2.358, 2.451, 1.728], [5.343, 4.794, 1.122], [5.423, 1.579, 6.689], [4.747, 7.928, 2.722], [4.985, 4.537, 4.599], [8.894, 1.474, 5.461]]}}, "structure_relaxed_by_dft": {"cubic_cell_side_angstrom": 10.933, "positions_angstrom": {"O": [[0.251, 2.738, 9.225], [5.669, 10.771, 3.442], [9.452, 4.537, 9.222], [0.492, 2.045, 0.843], [8.838, 3.909, 1.613], [1.204, 0.581, 8.24], [5.902, 3.403, 10.827], [8.501, 6.112, 6.381], [5.563, 2.814, 5.232], [6.37, 10.022, 8.719], [4.048, 5.089, 9.895], [4.942, 5.94, 6.157], [8.978, 8.287, 8.113], [9.515, 10.432, 6.011], [10.734, 10.789, 10.478], [6.45, 8.723, 1.61], [6.879, 5.438, 4.627], [4.646, 6.743, 0.971], [1.54, 10.103, 5.888], [10.515, 6.066, 7.677], [8.582, 8.732, 2.796], [3.967, 6.131, 3.438], [2.345, 1.45, 3.7], [5.215, 0.747, 10.487], [8.993, 2.768, 7.094], [9.431, 5.445, 4.012], [3.431, 4.149, 1.814], [7.211, 4.843, 8.264], [7.101, 5.987, 1.857], [4.513, 3.566, 7.68], [8.58, 0.039, 3.777], [10.427, 7.332, 9.887], [0.361, 9.218, 3.709], [0.585, 9.017, 8.408], [2.083, 7.158, 6.904], [8.022, 8.444, 5.42], [4.043, 0.41, 5.501], [5.955, 7.805, 4.191], [1.153, 3.73, 3.017], [2.743, 2.353, 10.538], [2.391, 10.725, 10.631], [4.384, 7.093, 8.524], [1.977, 7.105, 10.03], [0.427, 4.858, 0.227], [5.742, 8.918, 6.471], [6.512, 2.023, 8.534], [3.804, 9.584, 1.922], [7.141, 0.599, 6.291], [1.802, 6.662, 1.769], [2.922, 4.19, 4.765], [3.811, 1.013, 1.836], [7.493, 0.432, 1.101], [0.255, 4.194, 6.02], [4.416, 8.852, 10.266], [1.186, 6.285, 4.409], [8.511, 2.241, 10.101], [8.192, 2.87, 4.151], [7.813, 6.675, 10.279], [5.991, 3.936, 2.826], [10.762, 1.767, 4.804], [8.764, 10.728, 8.709], [4.004, 1.142, 8.125], [1.761, 4.799, 8.25], [8.618, 9.07, 10.925], [10.486, 7.795, 5.572], [2.174, 2.085, 6.384], [9.828, 6.873, 1.439], [6.859, 7.312, 7.764], [3.449, 9.578, 7.763], [3.329, 9.03, 4.137]], "Ta": [[2.591, 0.196, 7.031], [7.968, 4.443, 3.214], [8.517, 6.347, 8.496], [6.676, 7.008, 5.813], [8.093, 7.483, 1.081], [1.14, 1.133, 10.021], [3.747, 10.908, 3.559], [7.276, 10.28, 2.544], [9.894, 9.357, 9.517], [2.197, 5.39, 3.115], [1.349, 2.821, 4.931], [9.59, 9.257, 4.464]], "Ti": [[8.01, 3.264, 8.522], [4.032, 10.441, 0.256], [0.149, 4.159, 7.968], [3.798, 7.013, 10.291], [10.209, 5.949, 5.562], [5.023, 8.833, 8.152], [0.982, 7.309, 8.378], [0.451, 6.572, 0.456]], "Zr": [[4.527, 2.686, 9.553], [7.232, 0.581, 9.986], [7.712, 9.666, 7.104], [9.984, 3.356, 0.108], [1.632, 8.288, 5.106], [3.682, 5.353, 7.745], [2.355, 2.44, 1.731], [5.346, 4.789, 1.111], [5.409, 1.585, 6.682], [4.742, 7.929, 2.728], [4.977, 4.535, 4.593], [8.889, 1.488, 5.451]]}}, "run_times": ["melt and quench on the learned potential PET-MAD-S 1.6 (with VASP's single points, to correct its pressure), 6 runs (102 atoms): 5,231 to 7,904 s each on 4 vCPUs (AMD EPYC).", "r²SCAN+rVV10 relaxation in VASP, 6 runs (102 atoms): 543 to 1,970 s each on 16 vCPUs (AMD EPYC).", "r²SCAN response to a field in VASP, 4 runs (102 atoms): 1,443 to 5,593 s each on 16 vCPUs (AMD EPYC, Intel Xeon).", "r²SCAN+rVV10 force constants in VASP, 4 runs (102 atoms): 660 to 1,249 s each on 16 vCPUs (AMD EPYC, Intel Xeon).", "r²SCAN+rVV10 elastic constants in VASP, 6 runs (102 atoms): 959 to 1,527 s each on 16 vCPUs (AMD EPYC, Intel Xeon).", "HSE06 levels in VASP, 4 runs (102 atoms): 299 to 388 s each on 16 vCPUs (AMD EPYC).", "r²SCAN optical spectrum in VASP, 4 runs (102 atoms): 785 to 1,965 s each on 16 vCPUs (AMD EPYC).", "r²SCAN response to a field in VASP (again, by damped steps, as the Born charges had missed their sum rule) (102 atoms): 1,850 s on 16 vCPUs (Intel Xeon)."]}